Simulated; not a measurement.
{"formula": "Ti2PdPt", "space_group": "Cmmm", "property": "relaxed structure and formation energy", "method": {"name": "r²SCAN", "program": "dft", "known_error": "On alloys and other crystals with few anions or none in our tests, it missed measured formation enthalpies by 0.05 eV per atom and volumes by 1.5% on average. Its competing phases and elements may have used any of our builds. Put on one zero, their energies agreed within 0.13 meV per atom in nine of ten, but about one magnetic run in fifty ended in another state."}, "notes": ["A learned potential took the relaxation's first steps, and DFT finished it. No distortion of lower symmetry was looked for, except any that an order of spins or orbitals brings, so the crystal may be unstable against one.", "The values with spin–orbit coupling rest on a further run, with no atom moved and the spins started along c. All the others leave it out.", "The hull is built from a list of measured and predicted phases of these elements, in the same method. Most of those were relaxed by a learned potential and then loosely by DFT, which in a few left the potential's cell as it was.", "In our tests the cohesive energies of 22 transition metals missed by 0.4 eV per atom on average, and a compound carries its elements' errors in proportion.", "The states at the Fermi level are averaged over about 0.1 eV.", "The formation energy is relative to ω-Ti (lower in r²SCAN than its usual form), fcc Pd (ferromagnetic in r²SCAN, unlike the real metal; the moments lower that metal by about 10 meV per Pd atom) and fcc Pt.", "Our list of phases has no other structure of this formula, so none was compared.", "r²SCAN can give a metal moments that are too large, or that the real one lacks, and can choose the wrong order."], "values": {"formation_energy_eV_per_atom": -0.778, "energy_above_hull_meV_per_atom": 24, "cohesive_energy_eV_per_atom": 5.57, "band_gap_eV": 0.0, "states_at_fermi_level_per_eV_per_atom": 0.7, "unenhanced_sommerfeld_coefficient_mJ_per_K2_per_mol_of_atoms": 1.65, "density_g_per_cm3": 10.71, "volume_Å3_per_atom": 15.4, "magnetic_order": "antiferromagnetic", "kind_of_order_is_decided_in_this_method": true, "net_moment_μB_per_formula_unit": 0.0, "formation_energy_with_spin_orbit_eV_per_atom": -0.775, "band_gap_with_spin_orbit_eV": 0.0, "states_at_fermi_level_with_spin_orbit_per_eV_per_atom": 0.72, "dimensions_of_bonding": 3, "is_polar": false, "nearest_neighbours_Å": {"Ti–Pd": 2.78, "Ti–Pt": 2.78}, "neighbours": {"Ti": "4 Pd at 2.78 Å, 4 Pt at 2.78 Å and 4 Ti at 2.83 Å [cuboctahedron]", "Pd": "8 Ti at 2.78 Å, 2 Pd at 2.83 Å and 2 Pt at 2.83 Å [cuboctahedron]", "Pt": "8 Ti at 2.78 Å, 2 Pt at 2.83 Å and 2 Pd at 2.83 Å [cuboctahedron]"}, "lowest_mixture_of_other_formulas": [{"formula": "Ti5Pt3", "space_group": "P-4m2", "share_of_atoms": 0.5, "formation_energy_eV_per_atom": -0.866, "structure_is_by_analogy": true}, {"formula": "TiPd2", "space_group": "Immm", "share_of_atoms": 0.375, "formation_energy_eV_per_atom": -0.649, "structure_is_from": "the Materials Project"}, {"formula": "TiPt", "space_group": "P2_1/m", "share_of_atoms": 0.125, "formation_energy_eV_per_atom": -1.005, "structure_is_by_analogy": true}], "energy_above_that_mixture_meV_per_atom": 24}, "structure": {"cell": {"a": 5.658, "b": 7.695, "c": 2.829}, "sites": [["Ti", "4e", 0.25, 0.25, 0], ["Pd", "2c", 0.5, 0, 0.5], ["Pt", "2d", 0, 0, 0.5]], "relaxed_in": "r²SCAN", "before_relaxation": {"source": "a calculated one from the Alexandria database", "space_group": "Cmmm", "cell": {"a": 5.67, "b": 7.73, "c": 2.838}, "sites": [["Ti", "4e", 0.25, 0.25, 0], ["Pd", "2c", 0.5, 0, 0.5], ["Pt", "2d", 0, 0, 0.5]]}}, "run_times": {"relaxation_and_ground_state": ["The learned potential PET-MAD, first guess at the structure, which DFT may not use (4 atoms): 10 s on 4 vCPUs (Intel Xeon).", "r²SCAN single point, 10 runs: from 7 s (4 atoms, 128 k-points, spin-polarised) to 22 s (8 atoms, 352 k-points, spin-polarised, light settings) on 4 vCPUs, summing to 2.4 min.", "r²SCAN single point, 4 runs (spin-polarised): from 15 s (16 atoms, 192 k-points, light settings) to 34 s (16 atoms, 486 k-points) on 16 vCPUs (AMD EPYC), summing to 88 s.", "r²SCAN relaxation, 5 runs (spin-polarised): from 9 s (4 atoms, 600 k-points, 6 steps) to 82 s (16 atoms, 486 k-points, 5 steps) on 16 vCPUs (AMD EPYC), summing to 3.0 min.", "r²SCAN single point, 2 runs (8 atoms, spin-polarised, light settings): 35 s (384 k-points) and 36 s (7×7×7 k-mesh) on 4 vCPUs (AMD EPYC).", "r²SCAN single point with band energies (8 atoms, 1,728 k-points, bands at 276 k-points, spin-polarised): 41 s on 16 vCPUs (AMD EPYC).", "r²SCAN single point with density of states (8 atoms, 162 k-points, 1,296-point k-mesh for the density of states, spin-polarised): 13 s on 16 vCPUs (AMD EPYC).", "r²SCAN+SOC single point with density of states (8 atoms, 162 k-points, 1,296-point k-mesh for the density of states): 32 s on 16 vCPUs (AMD EPYC).", "Together these used 1.8 vCPU-hours."]}}